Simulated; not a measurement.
{"material": "amorphous B₅₀N₃₀Si₁₄H₆ at 2.748 g/cm³", "family": "covalent amorphous films", "design": {"base": "B", "second": "Si", "second_percent": 14, "third": "N", "third_percent": 30, "fourth": "H", "fourth_percent": 6, "packing": 96}, "nominal_atomic_percent": {"B": 50.0, "H": 6.0, "N": 30.0, "Si": 14.0}, "method": "One cell of this glass, which learned potentials quenched from the melt and DFT then relaxed. One cell's values scatter about the glass's. Springs hindered gas molecules from forming while it was hot, and where there is Si they also hinder any O from bonding to C or H. The density is an input. So fast a quench leaves far more dangling bonds than a real film has, and the composition may really crystallise or unmix. VASP then calculated the cells in r²SCAN+rVV10 at one k-point, without spin. A cell counts as relaxed if no force is over 0.15 eV/Å. A learned potential proposes how the ions follow a strain or a field, and directions in which it slides are pinned. That can leave one cell's modulus a fifth too high. The moduli are Voigt's averages, an upper bound. Neighbours are counted within 0.4 Å of the sum of their covalent radii but not across four-membered rings, and their means are over the atoms other than hydrogen. The mean bond length averages each kind of bond's median, and leaves out bonds to hydrogen. The formation energy is from the elements' crystals and molecules, whose runs had their own cutoff and k-meshes, with no correction. The electrons' responses are plain r²SCAN's. The spectrum is of independent electrons on a finer mesh, with the empty bands raised by HSE06's shift. The index is at 633 nm, from ε∞ in a finite field, with that spectrum's dispersion. A defect's absorption can pull a cell's index below √ε∞.", "check_against_measurements": {"summary": "Against measurements on deposited films, at their measured densities, this method's mean error, and its root-mean-square error in a change, were: Young's modulus 15% high and 31% (9 cases, and 4 with no value); index 31% high and 76% (10 cases, and 7 with no value); dielectric constant κ 4% low and 23% (13 cases, and 1 with no value). Over amorphous materials of all sorts, they were 1% high and 2% for 50 bond lengths, and 1% high and 13% for 53 coordination numbers. The index did no better than predicting no change. No formation energy or thermal conductivity was compared.", "properties": {"Young's modulus": {"bar": "missed, with an error in a change of 31%, against a bar of 22% and 143% for predicting no change", "least_change_taken_as_resolved": "37%"}, "dielectric constant κ": {"bar": "missed, with an error in a change of 23%, against a bar of 15% and 40% for predicting no change", "least_change_taken_as_resolved": "27%"}, "mean bond length": {"bar": "missed, with an error in a change of 2.7% among films, against a bar of 2% and 22% for predicting no change", "least_change_taken_as_resolved": "4%"}, "mean coordination number": {"bar": "missed, with an error in a change of 13% (15% among films), against a bar of 10% and 69% for predicting no change", "least_change_taken_as_resolved": "17%"}}, "failed": {"refractive index": "an error in a change of 76%, against a bar of 3.5% and 18% for predicting no change"}}, "atoms_in_the_cell": {"B": 53, "H": 6, "N": 31, "Si": 15}, "density_g_per_cm3": 2.748, "youngs_modulus_gpa": 302.806, "mean_coordination": 4.111, "mean_bond_length_angstrom": 1.719, "formation_energy_ev_per_atom": -0.315, "pressure_gpa": 6.969, "bulk_modulus_gpa": 187.084, "shear_modulus_gpa": 123.068, "failures": [], "structure_from_the_learned_potential": {"cubic_cell_side_angstrom": 9.535, "positions_angstrom": {"B": [[6.453, 1.985, 6.529], [7.17, 3.077, 5.407], [2.088, 9.425, 7.461], [2.631, 0.813, 6.035], [7.422, 1.387, 2.446], [2.497, 5.054, 7.975], [1.769, 3.478, 8.596], [1.842, 2.553, 4.306], [3.806, 6.497, 0.267], [4.209, 6.0, 4.479], [0.676, 1.403, 3.673], [1.091, 5.994, 7.42], [5.483, 4.806, 2.954], [3.755, 9.393, 6.831], [1.194, 5.493, 1.085], [4.227, 2.998, 4.699], [6.148, 4.728, 6.171], [5.217, 6.699, 1.251], [0.091, 3.033, 4.407], [3.151, 8.064, 7.738], [2.75, 8.752, 3.603], [2.836, 2.94, 0.408], [4.96, 4.578, 4.639], [6.063, 1.499, 0.309], [0.236, 9.477, 4.386], [6.867, 6.721, 3.203], [7.351, 8.936, 4.27], [1.099, 5.101, 9.007], [0.714, 3.031, 7.253], [9.03, 3.968, 8.1], [3.398, 4.222, 3.17], [0.115, 4.781, 6.636], [6.866, 8.945, 6.913], [2.48, 3.575, 7.036], [5.162, 8.602, 9.155], [4.643, 0.874, 7.754], [1.938, 0.581, 4.385], [9.222, 5.611, 8.293], [4.926, 4.981, 8.28], [6.325, 1.937, 4.508], [1.893, 6.266, 4.616], [8.695, 1.249, 4.508], [1.421, 3.512, 5.746], [7.213, 6.794, 5.514], [9.009, 5.481, 3.986], [1.852, 5.164, 6.125], [4.483, 3.399, 0.94], [1.93, 2.653, 1.845], [6.849, 3.968, 9.496], [4.298, 3.125, 6.662], [2.93, 2.481, 5.748], [1.379, 3.847, 0.713], [6.625, 4.468, 4.445]], "H": [[7.968, 5.489, 0.92], [0.158, 5.858, 1.547], [3.171, 7.051, 7.135], [8.893, 4.998, 5.748], [0.982, 7.168, 7.26], [7.16, 4.558, 1.983]], "N": [[3.685, 5.436, 8.762], [5.181, 2.024, 7.104], [6.146, 5.283, 9.021], [7.902, 3.235, 8.599], [4.462, 4.14, 2.16], [5.011, 1.919, 4.035], [7.385, 0.873, 7.052], [0.476, 6.489, 3.95], [2.121, 8.091, 2.313], [7.239, 8.1, 3.112], [8.424, 6.727, 8.867], [5.881, 6.097, 2.412], [3.634, 7.911, 9.166], [8.579, 2.515, 5.349], [2.392, 3.178, 3.113], [5.77, 2.976, 0.37], [5.697, 7.971, 0.85], [9.225, 4.112, 3.492], [7.783, 4.518, 1.178], [6.845, 5.986, 6.577], [3.03, 5.714, 3.577], [2.407, 7.714, 4.863], [4.932, 0.638, 9.188], [4.272, 8.805, 3.614], [7.178, 8.285, 5.58], [6.192, 8.213, 7.994], [7.488, 5.885, 4.264], [7.362, 0.925, 3.913], [6.272, 0.83, 1.771], [8.444, 2.071, 1.734], [5.024, 4.36, 6.994]], "Si": [[0.511, 1.215, 1.695], [8.983, 7.957, 0.468], [3.518, 1.182, 0.827], [1.317, 8.746, 5.826], [6.859, 6.593, 8.194], [7.031, 8.738, 1.507], [9.21, 3.665, 1.831], [0.311, 7.944, 2.899], [4.667, 0.73, 2.815], [9.164, 1.377, 6.631], [2.385, 8.803, 0.639], [0.561, 0.227, 8.978], [7.824, 1.514, 8.833], [2.637, 6.403, 1.99], [4.15, 7.984, 5.225]]}}, "structure_relaxed_by_dft": {"cubic_cell_side_angstrom": 9.535, "positions_angstrom": {"B": [[6.467, 2.054, 6.638], [7.125, 3.168, 5.546], [2.129, 9.43, 7.485], [2.653, 0.845, 5.994], [7.418, 1.518, 2.326], [2.368, 5.066, 7.901], [1.755, 3.431, 8.598], [1.784, 2.546, 4.353], [3.451, 6.701, 0.024], [4.144, 5.998, 4.482], [0.565, 1.307, 3.715], [0.986, 6.007, 7.406], [5.318, 4.953, 2.938], [3.783, 9.447, 6.771], [1.248, 5.471, 1.128], [4.212, 3.038, 4.694], [6.055, 4.722, 6.325], [5.669, 6.549, 0.995], [0.046, 3.086, 4.443], [3.36, 8.064, 7.569], [2.594, 8.758, 3.62], [2.893, 2.883, 0.389], [4.987, 4.617, 4.614], [6.069, 1.432, 0.307], [9.459, 0.121, 4.864], [6.914, 6.731, 3.303], [8.114, 8.619, 4.501], [1.009, 5.091, 9.013], [0.746, 2.927, 7.273], [9.032, 3.926, 8.123], [3.159, 4.293, 3.0], [0.019, 4.81, 6.651], [7.049, 8.955, 6.927], [2.459, 3.565, 7.06], [5.312, 8.63, 9.15], [4.659, 0.863, 7.761], [1.813, 0.562, 4.427], [9.144, 5.572, 8.242], [4.756, 5.14, 8.402], [6.31, 2.217, 4.323], [1.806, 6.265, 4.612], [8.586, 1.541, 4.429], [1.402, 3.524, 5.738], [7.243, 6.714, 5.662], [8.935, 5.424, 4.044], [1.734, 5.172, 6.08], [4.492, 3.417, 0.947], [1.912, 2.529, 1.836], [7.032, 3.646, 0.138], [4.255, 3.151, 6.869], [2.96, 2.499, 5.767], [1.527, 3.837, 0.762], [6.61, 4.488, 4.689]], "H": [[8.111, 5.39, 0.548], [0.177, 5.471, 1.729], [3.071, 7.047, 7.024], [8.851, 4.981, 5.694], [0.93, 7.194, 7.27], [7.267, 4.858, 1.841]], "N": [[3.46, 5.529, 8.718], [5.183, 2.049, 7.177], [5.797, 5.74, 9.26], [7.893, 3.153, 8.603], [4.32, 4.307, 2.092], [4.97, 2.044, 3.915], [7.44, 0.899, 7.029], [0.386, 6.466, 3.881], [2.095, 8.071, 2.33], [7.409, 8.075, 3.269], [8.349, 6.675, 8.902], [6.051, 6.047, 2.363], [3.96, 7.941, 8.922], [8.537, 2.647, 5.424], [2.355, 3.108, 3.115], [5.821, 2.945, 0.506], [5.818, 7.962, 0.893], [9.12, 4.078, 3.46], [7.849, 4.526, 1.072], [6.751, 5.958, 6.711], [2.952, 5.731, 3.58], [2.278, 7.721, 4.882], [4.945, 0.626, 9.212], [4.185, 8.82, 3.639], [7.474, 8.139, 5.741], [6.338, 8.34, 7.999], [7.434, 5.839, 4.391], [7.367, 1.449, 3.72], [6.29, 0.794, 1.758], [8.513, 2.027, 1.523], [4.973, 4.379, 7.203]], "Si": [[0.497, 1.071, 1.733], [8.964, 7.991, 0.365], [3.462, 1.019, 0.802], [1.3, 8.769, 5.914], [6.791, 6.7, 8.236], [7.112, 8.733, 1.662], [9.26, 3.615, 1.792], [0.564, 7.153, 2.269], [4.681, 0.718, 2.832], [9.145, 1.396, 6.538], [2.459, 8.49, 0.481], [0.638, 0.214, 8.975], [7.885, 1.416, 8.86], [2.845, 6.431, 1.894], [4.022, 7.992, 5.216]]}}, "run_times": ["melt and quenches on learned NEPs in LAMMPS, and an anneal on PET-MAD-S 1.6, 6 runs (102 to 107 atoms): 5,019 to 6,619 s each on 4 vCPUs (AMD EPYC).", "r²SCAN+rVV10 relaxation in VASP, 6 runs (102 to 107 atoms): 607 to 1,612 s each on 16 vCPUs (AMD EPYC).", "r²SCAN response to a field in VASP, 4 runs (102 to 107 atoms): 777 to 1,302 s each on 16 vCPUs (AMD EPYC).", "r²SCAN+rVV10 force constants in VASP, 3 runs (102 to 105 atoms): 652 to 979 s each on 16 vCPUs (AMD EPYC).", "r²SCAN+rVV10 elastic constants in VASP, 6 runs (102 to 107 atoms): 498 to 1,426 s each on 16 vCPUs (AMD EPYC, Intel Xeon).", "HSE06 levels in VASP, 4 runs (102 to 107 atoms): 45 to 70 s each on 16 vCPUs (AMD EPYC, Intel Xeon).", "r²SCAN optical spectrum in VASP, 4 runs (102 to 107 atoms): 193 to 351 s each on 16 vCPUs (AMD EPYC, Intel Xeon).", "r²SCAN+rVV10 force constants in VASP, with no result: 715 s on 16 vCPUs (AMD EPYC)."]}